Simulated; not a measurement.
{"formula": "C13H14BrNO4", "space_group": "C2", "property": "refractive index and optical absorption", "method": {"name": "r²SCAN+rVV10 by independent particles, moved to HSE06's gap, without excitons, local fields, phonons or spin–orbit coupling", "program": "dft", "known_error": "In our tests on three crystals of molecules or rare-gas atoms the refractive index was 6 to 9% too high, partly because their relaxed cells are denser than the measured ones."}, "notes": ["Local fields, which are strong in a molecule or a molecular ion, would lower the index most along its bonds, and can halve the birefringence, though they hardly changed a carbonate's.", "The onsets rest on HSE06's gap, which is too narrow in such crystals, and leave out excitons, which lower a real edge and so take back much of that error, or reverse it. In our two tests, that gap lay 0.3 and 0.4 eV above the measured edge of absorption.", "Coordinates of k are in the reciprocal axes of the conventional cell.", "The remaining notes are on the crystal's structure and ground state.", "In a crystal of molecules, the gap in r²SCAN+rVV10 was typically 35 to 45% narrower than by G₀W₀ in our tests."], "caution": "The crystal's structure or ground state is in some doubt; see the notes after the results.", "values": {"refractive_index_at_long_wavelengths": 1.71, "electronic_permittivity": 2.91, "refractive_index_at_589_nm": 1.74, "refractive_index_at_589_nm_by_polarisation": {"at 18° from a": 1.64, "along b": 1.77, "at 17° from c": 1.8}, "birefringence_at_long_wavelengths": 0.143, "birefringence_at_589_nm": 0.163, "abbe_number": 29, "onset_of_direct_absorption_at_1_per_μm_eV": 3.85, "onset_above_band_gap_eV": 0.07, "onset_of_direct_absorption_at_10_per_μm_eV": 5.41, "direct_absorption_at_589_nm_per_μm": 0, "efficiency_of_an_ideal_solar_cell_0.5_μm_thick_by_direct_absorption_percent": 0.2}, "structure": {"cell": {"a": 15.966, "b": 5.085, "c": 16.101, "beta": 91.88}, "sites": [["C", "4c", 0.0609, 0, 0.2258], ["C", "4c", 0.1114, 0.6646, 0.8984], ["C", "4c", 0.117, 0.8848, 0.4594], ["C", "4c", 0.133, 0.1435, 0.2658], ["C", "4c", 0.1379, 0.6928, 0.8175], ["C", "4c", 0.1414, 0.4537, 0.9451], ["C", "4c", 0.1631, 0.3579, 0.6379], ["C", "4c", 0.1718, 0.0651, 0.413], ["C", "4c", 0.193, 0.5136, 0.7829], ["C", "4c", 0.1914, 0.982, 0.3238], ["C", "4c", 0.1971, 0.2741, 0.9129], ["C", "4c", 0.2163, 0.5412, 0.693], ["C", "4c", 0.2223, 0.3041, 0.8317], ["H", "4c", 0.0162, 0.1376, 0.1973], ["H", "4c", 0.031, 0.8733, 0.2707], ["H", "4c", 0.0617, 0.8315, 0.4214], ["H", "4c", 0.0687, 0.8054, 0.9246], ["H", "4c", 0.0853, 0.8691, 0.1782], ["H", "4c", 0.0988, 0.9696, 0.5181], ["H", "4c", 0.1153, 0.8582, 0.7807], ["H", "4c", 0.1518, 0.7014, 0.4702], ["H", "4c", 0.1637, 0.155, 0.6596], ["H", "4c", 0.1815, 0.3591, 0.5728], ["H", "4c", 0.1766, 0.7735, 0.316], ["H", "4c", 0.2047, 0.7427, 0.6726], ["H", "4c", 0.2202, 0.1113, 0.9504], ["H", "4c", 0.2352, 0.6598, 0.1931], ["O", "4c", 0.0206, 0.2654, 0.62], ["O", "4c", 0.0562, 0.6714, 0.6402], ["O", "4c", 0.1469, 0.375, 0.2542], ["O", "4c", 0.2018, 0.267, 0.4416], ["N", "4c", 0.0726, 0.4378, 0.6332], ["Br", "4c", 0.1084, 0.4096, 0.0566]], "relaxed_in": "r²SCAN+rVV10", "starting_structure": "a measured one from the Crystallography Open Database"}, "ground_state": {"method": "r²SCAN+rVV10", "program": "dft", "energy_above_hull_meV_per_atom": 332, "magnetic_order": "none"}, "notes_on_the_results": {"notes": ["Every transition is moved up by 0.99 eV, which makes the least direct gap 3.80 eV, as in HSE06. The band gap in HSE06 is 3.77 eV, and without phonons nothing is absorbed between the two.", "The transition across r²SCAN+rVV10's least direct gap, at the zone-boundary point k = (0, 0, 0.5), is forbidden or nearly so: its Kane energy 2|p|²/m is under 0.01 eV. The first transition at that point whose mean Kane energy is 1 eV or more lies 2.10 eV higher.", "Some polarisation reaches 1 per μm at 3.82 eV, and at 3.94 eV all of them do, a spread of 0.12 eV. The first polarisation lies at 10° from a and the last at 44° from c, 58° apart.", "Up to 11 eV, the mean ε₂, smoothed by 0.1 eV, has 5 peaks, of which the lowest in energy and the most prominent are 0.23 at 4.0 eV, 4.7 at 6.2 eV, 1.3 at 7.8 eV and 2.0 at 9.0 eV.", "The remaining notes are on the crystal's structure and ground state.", "The crystal's relaxation moved far from the starting structure.", "Its volume ends 8% smaller than in the measured structure from which it began. The calculation leaves out thermal and zero-point expansion."]}, "run_times": {"this_property": ["HSE06 single point with band energies (66 atoms, 15 k-points, bands at 5 k-points): 83 s on 32 vCPUs (Intel Xeon).", "r²SCAN+rVV10 single point with independent-particle optics (66 atoms, 24 k-points, 261 bands, k·p interpolation between the k-points): 44 s on 16 vCPUs (AMD EPYC).", "r²SCAN+rVV10 single point with independent-particle optics (66 atoms, 24 k-points, 1 k-point for the optics, 92 empty bands): 42 s on 16 vCPUs (AMD EPYC).", "Together these used 67 vCPU-minutes."]}}